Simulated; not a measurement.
{"formula": "CaSiO3", "space_group": "C2/c", "property": "surface energy and band edges", "of": {"face": "(0 1 0)", "terminations": ["Ca4Si2O10, with 2 Si at 0.46 Å beneath it as cut", "2 O, with 2 Si at 0.23 Å, 4 O at 0.52 Å, 4 Ca at 0.68 Å, 4 O at 0.84 Å, 2 Si at 1.14 Å, 2 O at 1.36 Å and Ca4Si2O10 at 2.62 Å beneath it as cut"]}, "method": {"name": "r²SCAN on a slab, with HSE06 for the band edges that are marked so", "program": "dft", "known_error": "In our tests on ten faces, ionisation energies were on average 0.4 eV off in HSE06 and 0.8 in r²SCAN, and up to 1.1 and 1.7 too low (MgO), and seven faces' affinities 0.3 and 0.4 eV off on average, and up to 0.9 and 1.2; the surface energy is untested."}, "notes": ["The band edges are the crystal's own, and leave out the face's states in the gap, which either side may hold.", "The cut breaks 12.0 Ca–O (2.27 to 2.67 Å) and 3.0 Si–O (1.66 Å) bonds per nm², for the two new faces together.", "The slab's two sides differ, so its energy and stress are their means, and any pair of numbers is in the order of the terminations.", "The slab is bare and stoichiometric. A learned potential (PET-OMat) chose its cut and starting positions, from which r²SCAN relaxed it, with its middle held. A reconstruction may have been missed.", "The remaining notes are on the crystal's structure and ground state.", "A real form can lie above another if it is made at high pressure or temperature. DFT can also misrank two forms, as r²SCAN puts rutile above anatase, and hcp Co above bcc.", "The gap in r²SCAN is typically 20 to 30% too narrow, by our tests."], "caution": "The crystal's structure or ground state is in some doubt; see the notes after the results.", "values": {"mean_surface_energy_J_per_m2": 1.15, "ionisation_energy_eV": [6.79, 6.61], "electron_affinity_eV": [1.34, 1.15], "ionisation_energy_hse06_eV": [7.56, 7.37], "electron_affinity_hse06_eV": [1.02, 0.83], "filled_surface_states_above_valence_top_eV": 0.21, "empty_surface_states_below_conduction_bottom_eV": 0.71, "mean_tensile_surface_stress_averaged_over_directions_N_per_m": 0.2, "outer_atoms_move_out_from_slab_middle_A": [{"O": {"least": -0.11, "greatest": 0.06}, "Ca": -0.25, "Si": -0.28}, {"O": 0.07}]}, "structure": {"cell": {"a": 6.826, "b": 11.846, "c": 19.59, "beta": 90.65}, "sites": [["Ca", "4a", 0, 0, 0], ["Ca", "4e", 0, 0.0045, 0.25], ["Ca", "4e", 0, 0.3288, 0.25], ["Ca", "4e", 0, 0.6578, 0.25], ["Ca", "8f", 0.0111, 0.3355, 0.5004], ["Si", "8f", 0.0933, 0.1703, 0.6279], ["Si", "8f", 0.2016, 0.2027, 0.1222], ["Si", "8f", 0.2066, 0.4615, 0.1249], ["O", "8f", 0.0517, 0.0574, 0.8739], ["O", "8f", 0.0561, 0.2815, 0.8748], ["O", "8f", 0.1096, 0.3327, 0.1237], ["O", "8f", 0.1452, 0.1491, 0.1936], ["O", "8f", 0.1523, 0.1546, 0.0479], ["O", "8f", 0.1547, 0.4876, 0.6974], ["O", "8f", 0.1581, 0.4849, 0.5524], ["O", "8f", 0.1911, 0.1721, 0.7022], ["O", "8f", 0.2009, 0.1703, 0.5565]], "relaxed_in": "r²SCAN", "starting_structure": "a measured one from the Crystallography Open Database", "slab": {"atoms": 180, "thickness_A": 17.8, "surface_cell": {"a": 6.83, "b": 19.59, "gamma": 89.3}}}, "ground_state": {"method": "r²SCAN", "program": "dft", "energy_above_hull_meV_per_atom": 17, "magnetic_order": "none"}, "notes_on_the_results": {"notes": ["The remaining notes are on the crystal's structure and ground state.", "The crystal lies 17 meV per atom above another structure of this formula, a measured one (COD 9005777) in space group P-1."]}, "run_times": {"this_property": ["The learned potential PET-OMat, first guess at the structure, which DFT may not use (60 atoms): 15 s on 4 vCPUs (AMD EPYC).", "The learned potential PET-OMat, screening and relaxations of candidate slabs, 4 runs: from 5.8 min (at most 128 atoms, 1 face) to 29 min (at most 200 atoms, 8 faces) on 16 vCPUs, summing to 57 min.", "r²SCAN relaxation in a fixed cell, 7 runs (cell with vacuum): from 36 s (120 atoms, 3 k-points, 5 steps) to 3.0 min (240 atoms, 3 k-points, 7 steps) on 16 vCPUs (AMD EPYC), summing to 14 min.", "r²SCAN single point, 16 runs: from 6 s (60 atoms, 15 k-points) to 6.9 min (180 atoms, 24 k-points, cell with vacuum) on 16 vCPUs (AMD EPYC), summing to 23 min.", "r²SCAN single point with band energies, 5 runs: from 5 s (60 atoms, 9 k-points, bands at 1 k-point) to 5.6 min (240 atoms, 3 k-points, bands at 11 k-points, cell with vacuum) on 16 vCPUs (AMD EPYC), summing to 16 min.", "HSE06 single point (60 atoms, 9 k-points): 20 s on 32 vCPUs (AMD EPYC).", "HSE06 single point, 2 runs (2 k-points, cell with vacuum): 3.0 min (120 atoms) and 5.7 min (180 atoms) on 16 vCPUs (AMD EPYC).", "Together these used 32 vCPU-hours.", "These runs were for 5 cuts of its faces together."]}}